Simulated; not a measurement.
{"formula": "Cs2K2ZnBi2", "space_group": "R-3m", "property": "refractive index and optical absorption", "method": {"name": "r²SCAN+rVV10 by independent particles, moved to HSE06's gap, without excitons, local fields, phonons or spin–orbit coupling", "program": "dft", "known_error": "In our tests on 54 crystals with direct gaps over 1.2 eV, it missed the refractive index measured below the gap by 3% on average, while Abbe numbers were about a quarter too high, and absorption near the edge was often only half the measured."}, "notes": ["If p, d or f levels of Bi form a band edge, spin–orbit coupling mixes them, which can brighten a weak or forbidden transition, though not one that parity forbids.", "The onsets share the error of HSE06's gap. In our tests on 56 compounds of Tl, Pb or Bi, HSE06 without spin–orbit coupling missed the measured gap by 0.5 eV on average, and was usually too wide.", "The remaining notes are on the crystal's structure and ground state.", "Without spin–orbit coupling, the gap in r²SCAN+rVV10 of a compound of Pb, Bi or Po can be far wider than the real one, as it is in PbTe and Bi₂Te₃.", "With spin–orbit coupling a gap in r²SCAN+rVV10 is usually too narrow, so it needn't be nearer the real one than the gap without."], "caution": "Some of these results are doubtful; see the notes after them.", "structure": {"cell": {"a": 6.341, "c": 28.918}, "sites": [["Cs", "6c", 0, 0, 0.3709], ["K", "6c", 0, 0, 0.2091], ["Zn", "3a", 0, 0, 0], ["Bi", "6c", 0, 0, 0.0882]], "relaxed_in": "r²SCAN+rVV10", "starting_structure": "a calculated one from the Open Quantum Materials Database"}, "values": {"refractive_index_at_long_wavelengths": 2.5, "electronic_permittivity": 6.23, "refractive_index_at_589_nm": 3.35, "refractive_index_at_589_nm_by_polarisation": {"across c": 2.85, "along c": 4.19}, "birefringence_at_long_wavelengths": 0.52, "birefringence_at_589_nm": 1.342, "abbe_number": null, "onset_of_direct_absorption_at_1_per_μm_eV": 1.75, "onset_above_band_gap_eV": 0.62, "onset_of_direct_absorption_at_10_per_μm_eV": 2.19, "direct_absorption_at_589_nm_per_μm": 7.0, "efficiency_of_an_ideal_solar_cell_0.5_μm_thick_by_direct_absorption_percent": 17.8}, "ground_state": {"method": "r²SCAN+rVV10", "program": "dft", "energy_above_hull_meV_per_atom": 20, "magnetic_order": "none"}, "notes_on_the_results": {"notes": ["Every transition is moved up by 0.21 eV, which makes the least direct gap 1.30 eV, as in HSE06. The band gap in HSE06 is 1.13 eV, and without phonons nothing is absorbed between the two.", "The transition across r²SCAN+rVV10's least direct gap, at Γ, is forbidden or nearly so: its Kane energy 2|p|²/m is under 0.01 eV. The first transition at that point whose mean Kane energy is 1 eV or more lies 0.45 eV higher.", "Direct absorption that is under 1 per μm, but can still matter in a thick piece, begins at the least direct gap of 1.30 eV.", "The polarisations' onsets lie close together: their spread, from where one reaches 1 per μm to where all do, is 0.07 eV.", "Up to 8 eV, the mean ε₂, smoothed by 0.1 eV, has peaks of 12 at 2.6 eV, 8.6 at 3.7 eV, 4.1 at 5.4 eV and 4.3 at 5.8 eV.", "Light of 589 nm lies above the direct gap, so the index there is the real part of a complex one, which we haven't tested and which can change fast with the wavelength. The mean index rises by 0.6234 from 656 to 486 nm, for an Abbe number of 3.8, which doesn't count, since the crystal absorbs at or near those wavelengths.", "Sunlight (AM1.5G) offers 43.5 mA/cm² above the band gap of 1.13 eV, of which a film 500 nm thick on a mirror, with no reflection at its front, absorbs 23.7 by direct transitions. With only the radiative loss of a perfect absorber with that gap, a film's efficiency would be 17.8%.", "Spin–orbit coupling, which is left out, narrows the least direct gap by 0.46 eV, and may move the onsets by as much. The absorption at 589 nm could then be much stronger. A solar cell's efficiency could be far from this one."]}, "run_times": {"this_property": ["HSE06 single point with band energies (7 atoms, 49 k-points, bands at 3 k-points): 24 s on 16 vCPUs (Intel Xeon).", "r²SCAN+rVV10 single point with independent-particle optics (7 atoms, 108 k-points, 94 bands, k·p interpolation between the k-points): 77 s on 4 vCPUs (Intel Xeon).", "r²SCAN+rVV10 single point with independent-particle optics (7 atoms, 108 k-points, 1 k-point for the optics, 14 empty bands): 37 s on 4 vCPUs (Intel Xeon).", "Together these used 14 vCPU-minutes."]}}